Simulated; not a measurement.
{"formula": "Sc3RuGa3", "space_group": "C2/m", "property": "Mössbauer parameters", "of": {"nucleus": "99Ru"}, "method": {"name": "r²SCAN", "program": "dft", "known_error": "In our tests its isomer shifts missed 11 measured ones by 0.06 mm/s on average, of a range of 1.9."}, "notes": ["The parameters are for atoms at rest. Velocities are for the γ ray of 89.4 keV. The coupling is eQVzz, for the excited level's tabulated quadrupole moment Q of +231 mb (Stone, IAEA, INDC(NDS)-0833, 2021).", "The isomer shift is against Ru metal, from the density at the nucleus by a straight line that is fitted to the measured shifts of 11 sites. Four of those are complex ions, which we calculated in salts of our own choice. We haven't compared this nucleus's calculated couplings with measured ones."], "caution": "The crystal's structure or ground state is in some doubt; see the notes after the results.", "values": {"sites": {"Ru": {"isomer_shift_mm_per_s": -0.1, "quadrupole_coupling_mm_per_s": -0.65, "Vzz_1e21_V_per_m2": -8.39, "asymmetry": 0.8, "Vzz_axis": "at 52° to its shortest bond (to Ga)"}}}, "structure": {"cell": {"a": 10.466, "b": 3.667, "c": 14.262, "beta": 107.05}, "sites": [["Sc", "4i", 0.0258, 0, 0.3793], ["Sc", "4i", 0.117, 0, 0.9235], ["Sc", "4i", 0.2377, 0, 0.2393], ["Ru", "4i", 0.2747, 0, 0.6228], ["Ga", "4i", 0.3644, 0, 0.4666], ["Ga", "4i", 0.3925, 0, 0.9258], ["Ga", "4i", 0.4838, 0, 0.7758]], "relaxed_in": "r²SCAN", "starting_structure": "a calculated one from the Alexandria database"}, "ground_state": {"method": "r²SCAN", "program": "dft", "energy_above_hull_meV_per_atom": 69, "magnetic_order": "none"}, "notes_on_the_results": {"notes": ["By Löwdin's projections, Ru's d orbitals hold 7.56 electrons, and dxy + dx²−y² − (dxz + dyz)/2 − dz² is +0.10, with z along the axis of Vzz. These counts move charge from anions to cations, so they compare only between sites with like neighbours, and to about 0.03 electron. A positive imbalance makes Vzz more positive, but uneven p orbitals, which aren't counted, often outweigh it.", "The remaining notes are on the crystal's structure and ground state.", "Started from a learned potential's guess instead, DFT relaxes the crystal into another form, with space group C2/m and 18.82 Å³ per atom, which is 3 meV per atom lower."]}, "run_times": {"this_property": ["r²SCAN single point with electric field gradients, 2 runs (14 atoms): 11 s (405 k-points) and 19 s (800 k-points) on 16 vCPUs (AMD EPYC).", "r²SCAN single point (14 atoms, 405 k-points): 41 s on 16 vCPUs (AMD EPYC).", "Together these used 19 vCPU-minutes."]}}